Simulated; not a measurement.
{"formula": "CeZnAsO", "space_group": "P4/nmm", "property": "a calculation that gave no result", "of": {"calculation": "magnetocrystalline anisotropy", "settings": {"functional": "r2SCAN", "self-consistent": false}}, "method": {"name": "magnetocrystalline anisotropy, for the crystal as relaxed in r²SCAN", "program": "dft"}, "notes": ["The remaining notes are on the crystal's structure and ground state.", "r²SCAN leaves the 4f electron of trivalent Ce at the Fermi level, which can make an insulator a metal. A partly filled 4f shell has several states in r²SCAN, and a calculation can end in one that is up to 0.1 eV per atom above the lowest.", "r²SCAN can give a metal moments that are too large, or that the real one lacks, and can choose the wrong order."], "caution": "The crystal's structure or ground state is in some doubt; see the notes after the results.", "structure": {"origin_choice": 2, "cell": {"a": 4.052, "c": 9.028}, "sites": [["Ce", "2c", 0.25, 0.25, 0.3668], ["Zn", "2a", 0.75, 0.25, 0], ["As", "2c", 0.25, 0.25, 0.8281], ["O", "2b", 0.75, 0.25, 0.5]], "relaxed_in": "r²SCAN", "starting_structure": "a calculated one from the Open Quantum Materials Database"}, "ground_state": {"method": "r²SCAN", "program": "dft", "energy_above_hull_meV_per_atom": 0, "magnetic_order": "ferromagnetic", "kind_of_order_is_decided_in_this_method": false}, "notes_on_the_results": {"notes": ["The anisotropy is not settled, since the spins' response to spin–orbit coupling could not be solved.", "The remaining notes are on the crystal's structure and ground state.", "The magnetic order is undecided, since the lowest states are too close to rank with confidence.", "A distortion to a lower symmetry shifts atoms by up to 0.02 Å, which is averaged out in the structure that is given.", "The ground state's bands, in r²SCAN, touch or overlap only slightly, and that functional can close a real gap."]}, "run_times": {"this_calculation": ["r²SCAN single point with force-theorem magnetic anisotropy, stopped by an error (16 atoms, 150 k-points, spin-polarised): 4.3 min on 16 vCPUs (Intel Xeon)."]}}